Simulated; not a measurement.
{"formula": "NbS2Cl2", "space_group": "C2/m", "property": "effective masses", "method": {"name": "r²SCAN+rVV10 without spin–orbit coupling or phonons, as the bare bands' conductivity masses, averaged over each edge's carriers at 300 K", "program": "The DFT code and BoltzTraP2 26.3.1", "known_error": "In our tests against HSE06 with spin–orbit coupling, r²SCAN's mean masses were 8% off for the electrons of 12 semiconductors and 13% off for the holes of nine, which were mostly too light."}, "notes": ["The layers lie in the ab plane.", "A carrier's mass is the harmonic mean over directions.", "The distance to the next band is the least at one k-point, among the states within 0.1 eV of the edge.", "Coordinates of k are in the reciprocal axes of the conventional cell.", "The remaining notes are on the crystal's structure and ground state.", "The gap in r²SCAN+rVV10 is typically 20 to 30% too narrow, by our tests."], "values": {"electron_mass_mₑ": 2.0, "electron_masses_by_direction_mₑ": {"at 8° from the normal to the bc plane": 1.3, "along b": 2.7, "at 8° from c": 3.1}, "electron_mass_within_layers_mₑ": 1.8, "electron_density_of_states_mass_mₑ": 3.0, "effective_density_of_conduction_states_at_300_K_per_cm3": 1.3e+20, "conduction_bottom_at": "zone-boundary point k = (0, 1, 0.5)", "distance_to_the_next_conduction_band_eV": 0.44, "hole_mass_mₑ": 2.4, "hole_masses_by_direction_mₑ": {"at 31° from the normal to the ab plane": 1.0, "along b": 5.6, "at 31° from a": 11}, "hole_mass_within_layers_mₑ": 3.9, "hole_density_of_states_mass_mₑ": 4.1, "effective_density_of_valence_states_at_300_K_per_cm3": 2.1e+20, "valence_top_at": "zone-boundary point k = (0, 1, 0.5)", "distance_to_the_next_valence_band_eV": 0.89}, "structure": {"cell": {"a": 6.258, "b": 11.107, "c": 6.666, "beta": 110.84}, "sites": [["Nb", "4g", 0, 0.129, 0], ["S", "4i", 0.1513, 0, 0.326], ["S", "4i", 0.3448, 0, 0.1413], ["Cl", "8j", 0.2235, 0.2075, 0.769]], "relaxed_in": "r²SCAN+rVV10", "starting_structure": "a measured one from the Crystallography Open Database"}, "ground_state": {"method": "r²SCAN+rVV10", "program": "dft", "energy_above_hull_meV_per_atom": 0, "magnetic_order": "none"}, "run_times": {"this_property": ["r²SCAN+rVV10 single point with band energies, 5 runs (10 atoms, 45 k-points): from 7 s (bands at 77 k-points) to 13 s (bands at 320 k-points) on 16 vCPUs (AMD EPYC), summing to 53 s.", "BoltzTraP2, band interpolation and Boltzmann transport (10 atoms, 3 bands, 599 irreducible k-points): 6 s on 4 vCPUs (AMD EPYC).", "Together these used 15 vCPU-minutes."]}}